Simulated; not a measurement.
{"kind": "a ferroelectric domain wall's energy and its barrier to moving", "material": "MgSe", "phase": "wurtzite (P6₃mc), whose non-polar parent has flat hexagonal layers. That phase is assumed, and needn't be the stable one, nor switch in practice", "condition": "on its own relaxed lattice", "wall": "180° wall on (11-20), the armchair inversion boundary", "method": "Plane-wave PAW DFT at 0 K, with no applied field and no zero-point energy, in our DFT code, whose builds are named with the runs below. The main method is r²SCAN+rVV10, on whose forces the structures were relaxed. The periodic cell has 60 sites and two walls, and is 32 Å long. Its first two vectors are the single domain's, and its third was free. The two domains were joined at a plane and relaxed, from 3 starts. The learned potential PET-MAD then relaxed 15 shaken or shifted copies of one wall, and DFT tried 1 of the other forms that it found. The step is a climbing elastic band of 7 images, on which one wall moves by 2.10 Å to its next like place, everywhere at once. PET-MAD relaxed 4 starting paths, and DFT 1 of them, with steps that the potential proposed. All that was done again in r²SCAN and PBEsol, each from its own relaxed crystal. The values in LDA and HSE06 are single points on the main method's structures, stretched to each one's own lattice, which tend to agree better than separate relaxations would. Our DFT code's energies are on a 3×3×1 k-mesh through Γ, where the relaxations had it shifted, at a cutoff of 450 eV (300 in HSE06). Its search for lower electronic states was on for each of those points, which were closed shells, without spin. A real wall moves far more easily, by small nuclei and with the help of heat.", "numerical_checks": "In a few early wurtzites and PbTiO₃, VASP's wall energies and barriers on the same structures lay within 3% of these. In 19 walls a search three times as wide changed no energy by over 0.1%, and lowered no barrier by over 3.4 mJ/m² (7%). In short cells of 17 wurtzites and PbTiO₃ the RPA's wall energies lay 3 to 14% over r²SCAN's, and its barriers within 9%. In AgI, CuI and CuBr its energies were 25 to 290% higher, and its barriers up to 41%. In nine fluorites its energies lay within 3%, but for the Pbca wall's, which were about 10 mJ/m² (35 to 71%) lower, and its barriers were up to 54% higher. In longer cells GaN's values moved by under 1%, and the energy and barrier of PbTiO₃'s 90° wall by 1.5 and 11%.", "series": ["Domain walls in MgSe, on its own relaxed lattice, changing the wall", "The 180° wall on (11-20), the armchair inversion boundary, in bulk MgSe that is strained across its polar axis, changing the biaxial strain", "The 180° wall on (11-20), the armchair inversion boundary, in crystals of the wurtzite family on their own lattices, changing the crystal"], "lab_check": "No measured barrier or binding energy was found, nor any directly measured wall energy, so those are unchecked. The main method met five of six marks on walls' structure and gap, which were set beforehand. At GaN's (10-10) wall one domain's Ga layers lie 7.5 pm along c from the other's N layers, against a measured 8 ± 1 (7% less), and the wall expands by 4.7 pm, against 0 ± 4, which is the miss (1.7% of the planes' spacing; Labat et al., doi:10.1021/acsnano.5b03857). That plane is lower than (11-20), as is seen. The gap there is unchanged within 0.4%, where luminescence suggests a fall of 0.55% (arXiv:1607.04036). That met its mark only barely, so small changes of a gap shouldn't be trusted. In GaN with 31% Sc, the steps between facing columns are 2% larger for the metals, and 15% smaller for N, than those imaged in a film that its authors modelled at that share (arXiv:2312.08645).", "wall_energy_mJ_per_m2": {"r²SCAN+rVV10": 97.4, "r²SCAN": 88.2, "PBEsol": 85.8, "LDA": 95.9, "HSE06": 82.0}, "barrier_to_one_step_mJ_per_m2": {"r²SCAN+rVV10": 96.7, "r²SCAN": 96.2, "PBEsol": 87.4, "LDA": 93.2, "HSE06": 93.7}, "agreement": "The methods agree on the sign of the wall's energy, and span 16% of the largest value. The methods agree on the sign of the barrier, and span 10% of the largest value.", "frame": "The wall lies in the xy plane, with the domain A above it and B below, and a step moves it upwards, so that B grows. From the non-polar parent, A's cations are shifted against its anions towards +x, and B's towards −x, and at a 90° wall both towards +z as well. A row is a line of atoms along x.", "in_r²SCAN+rVV10": {"single_domain": {"lattice_Å": {"a": 4.209, "c": 6.791}, "change_of_polarisation_as_the_wall_passes_by_Berry_phases_µC_per_cm2": 101.0}, "expansion_across_the_wall_pm": 9, "offset_of_A's_cation_lattice_from_B's_along_x_and_y_pm": [114, 0], "rows_across_the_wall": {"columns": "element, height above the wall (Å), shift along x (Å) from the middle of its three anions in the basal plane and the two along c", "rows": ["Mg -7.4 -0.822", "Mg -7.4 -0.822", "Mg -5.3 -0.825", "Mg -5.3 -0.825", "Mg -3.2 -0.819", "Mg -3.2 -0.819", "Mg -1.1 -0.717", "Mg -1.1 -0.717", "Mg 1.1 0.717", "Mg 1.1 0.717", "Mg 3.2 0.819", "Mg 3.2 0.819", "Mg 5.3 0.825", "Mg 5.3 0.825", "Mg 7.4 0.823", "Mg 7.4 0.823"]}, "bonds_and_charges": {"about": "An ion's neighbours are the counter-ions within 1.27 times the mean of its three shortest bonds.", "in_a_domain": {"Mg": {"ions_by_number_of_neighbours": {"4": 2}, "shortest_mean_longest_bond_Å": [2.565, 2.567, 2.572], "least_and_most_Bader_charge": [1.65, 1.65]}, "Se": {"least_and_most_Bader_charge": [-1.65, -1.65]}}, "within_2.9_Å_of_the_wall": {"Mg": {"ions_by_number_of_neighbours": {"4": 4}, "shortest_mean_longest_bond_Å": [2.543, 2.566, 2.594], "least_and_most_Bader_charge": [1.65, 1.65]}, "Se": {"least_and_most_Bader_charge": [-1.65, -1.65]}}, "the_same_at_the_top_of_the_step": {"Mg": {"ions_by_number_of_neighbours": {"3": 1, "4": 5}, "shortest_mean_longest_bond_Å": [2.519, 2.558, 2.63], "least_and_most_Bader_charge": [1.65, 1.66]}, "Se": {"least_and_most_Bader_charge": [-1.66, -1.65]}}}, "step": {"wall's_area_in_the_cell_Å2": 49.5, "images'_energies_meV": [0, 137, 298, 227, 133, 227, 298, 137, 0], "share_of_the_step's_dipole_by_formal_charges": [0.0, 0.11, 0.28, 0.39, 0.5, 0.6, 0.72, 0.89, 1.0], "furthest_move": "Mg, by 1.14 Å", "order": "The cell's 2 moving rows go one after another.", "field_that_would_tilt_every_image_below_the_start_to_first_order_MV_per_cm": 19.0}}, "in_r²SCAN": {"lattice_Å": {"a": 4.222, "c": 6.814}, "change_of_polarisation_as_the_wall_passes_by_Berry_phases_µC_per_cm2": 100.4}, "in_PBEsol": {"lattice_Å": {"a": 4.221, "c": 6.78}, "change_of_polarisation_as_the_wall_passes_by_Berry_phases_µC_per_cm2": 99.9}, "band_edges": {"about": "On the k-mesh, with the potentials lined up in the middles of the domains.", "r²SCAN+rVV10": {"gap_of_a_single_domain_eV": 3.334, "gap_of_the_cell_with_walls_eV": 3.275, "shifts_of_its_valence_and_conduction_edges_eV": [0.08, 0.02]}, "HSE06": {"gap_of_a_single_domain_eV": 3.616, "gap_of_the_cell_with_walls_eV": 3.562, "shifts_of_its_valence_and_conduction_edges_eV": [0.08, 0.02]}}, "structure_in_r²SCAN+rVV10": {"about": "The atoms within 5.5 Å of the plane where the domains were joined, in Å.", "cell": [[6.791, 0.0, 0.0], [0.0, 7.289, 0.0], [0.0, 3.644, 31.747]], "atoms": ["Mg -0.502 2.316 -5.304", "Mg 2.894 4.732 -5.304", "Se 0.322 4.745 -5.298", "Se 3.717 2.303 -5.298", "Mg -0.498 5.970 -3.194", "Mg 2.897 1.078 -3.194", "Se 0.329 1.103 -3.202", "Se 3.724 5.946 -3.202", "Mg -0.506 2.341 -1.126", "Mg 2.890 4.707 -1.125", "Se 0.296 4.754 -1.094", "Se 3.692 2.294 -1.094", "Mg 0.642 5.986 1.135", "Mg 4.037 1.063 1.136", "Se -0.160 1.109 1.104", "Se 3.235 5.939 1.104", "Mg 0.634 2.325 3.203", "Mg 4.030 4.723 3.204", "Se -0.193 4.747 3.212", "Se 3.203 2.301 3.212", "Mg 0.637 5.960 5.315", "Mg 4.033 1.088 5.315", "Se -0.186 1.100 5.307", "Se 3.209 5.948 5.307"]}, "run_times": ["r²SCAN+rVV10 relaxation of the unit cell in our DFT code, with starts or steps proposed by the learned potential PET-MAD, and its Berry phases (4 atoms): 45 s on 8 vCPUs (AMD EPYC).", "r²SCAN+rVV10 relaxations and elastic bands of a clean wall in our DFT code, with starts or steps proposed by the learned potential PET-MAD (60 atoms): 1,021 s on 16 vCPUs (AMD EPYC 9755).", "r²SCAN+rVV10 single points in our DFT code, with a search for lower electronic states (60 atoms): 141 s on 16 vCPUs (Intel Xeon Platinum 8488C).", "LDA relaxation of the unit cell in our DFT code, with starts or steps proposed by the learned potential PET-MAD, and its Berry phases (4 atoms): 45 s on 8 vCPUs (Intel Xeon).", "LDA single points in our DFT code, with a search for lower electronic states (60 atoms): 73 s on 16 vCPUs (Intel Xeon 6975P-C).", "HSE06 relaxation of the unit cell in our DFT code, with starts or steps proposed by the learned potential PET-MAD (4 atoms): 87 s on 8 vCPUs (Intel Xeon).", "HSE06 single points in our DFT code, with a search for lower electronic states (60 atoms): 2,119 s on 16 vCPUs (Intel Xeon).", "r²SCAN relaxation of the unit cell in our DFT code, with starts or steps proposed by the learned potential PET-MAD, and its Berry phases (4 atoms): 87 s on 8 vCPUs (Intel Xeon).", "r²SCAN relaxations and elastic bands of a clean wall in our DFT code, with starts or steps proposed by the learned potential PET-MAD (60 atoms): 2,164 s on 16 vCPUs (Intel Xeon).", "r²SCAN single points in our DFT code, with a search for lower electronic states (60 atoms): 60 s on 16 vCPUs (AMD EPYC 9R45).", "PBEsol relaxation of the unit cell in our DFT code, with starts or steps proposed by the learned potential PET-MAD, and its Berry phases (4 atoms): 66 s on 8 vCPUs (Intel Xeon).", "PBEsol relaxations and elastic bands of a clean wall in our DFT code, with starts or steps proposed by the learned potential PET-MAD (60 atoms): 690 s on 16 vCPUs (Intel Xeon 6975P-C).", "PBEsol single points in our DFT code, with a search for lower electronic states (60 atoms): 129 s on 16 vCPUs (Intel Xeon)."]}